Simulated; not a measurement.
{"material": "ZrO2 with La on 12.5% of the cation sites and F on 6.25% of the anion sites, stress-free", "series": ["Fluorite oxides with 4 La on cation sites and 4 F on anion sites, in a cell of 32 formula units, stress-free: the host changes", "ZrO2 with 4 X on cation sites and 4 F on anion sites, in a cell of 32 formula units, stress-free: the element X changes", "ZrO2 with n La on cation sites and n F on anion sites, in a cell of 32 formula units, stress-free: the number n changes"], "method": "Plane-wave PAW DFT in our DFT code, with static nuclei, in a neutral periodic cell of 32 formula units, Zr28La4O60F4. Structures were searched with the learned potential PET-MAD, which also proposed the steps, and relaxed on r²SCAN+rVV10's forces at the k-point (¼, ¼, ¼). Values in r²SCAN, PBEsol and LDA are each relaxed again in that functional, on its own lattice, and HSE06's are single points on the r²SCAN+rVV10 structures. Energies, gaps and charges are taken on four k-points that include Γ, after a search for lower electronic states, which also tries spin in the main method, and in the others if the gap is narrow. A gap is between the last filled and the first empty level there, a defect's included. The smooth cutoff is centred at 570 eV, or 510 eV in HSE06. The cell's edges are free and its angles held. The polar phase's long axis is a, its polar and spacer layers alternate along b, and its polar axis is c. Space groups are those of the pure oxides. The starting state was tested for a plateau by relaxing its atoms further, towards 0.001 eV/Å, and then its cell if they moved, and any fall of over 0.5 meV per formula unit was kept. The reversed states and any minimum on a route weren't tested so. The cations are in one fixed quasi-random arrangement. Coordinations are Hoppe's effective ones, with their weighted bond lengths. The dopants' and vacancies' sites aren't searched again in the reversed state, so it can differ in energy. Uniform reversal is a climbing elastic band on which the rows of anions along c are held in step, as is the ions' net shift along a and b. The atoms are otherwise free. A barrier is its top over the starting state. That top wasn't tested for a second unstable direction, so a lower way may lie beside it. The polarisation is half the charge that a reversal moves along c, by Berry phases. Those phases, and the images' and the reversed state's energies, are at (¼, ¼, ¼). The steepest slope is the field along c at which the band's own path would run downhill throughout. Nothing is relaxed in a field, so it only estimates the intrinsic coercive field. Real films switch by nuclei and moving walls, at lower fields. The free path holds no atoms, and its barrier depends on the cell's size. It was searched with PET-MAD, on which its way between the saddles rests. The other methods have only the saddle that is highest in the main one.", "known_errors": ["The checks against measurements give mean differences, for r²SCAN+rVV10 unless another method is named. Our marks were set beforehand. A value's is in brackets, and changes between compositions or stresses have to be within 50% of their size, with 80% going the right way.", "The polarisation by the tetragonal route, against spontaneous ones inferred from Y-doped HfO2 films: 12% off on 3 values (mark 20%). This met our marks.", "That polarisation, against √3 times the remanent one of (111) HfO2 films with Ce, Y or Zr: 2.1 times as large on 5 values (mark 20%); the changes are 46% off; 2 of 2 go the right way. This missed our marks. A remanent value counts only the part of a film that is polar and switches.", "The steepest slope of a uniform reversal's energy against its polarisation, on the route where it's least, against the coercive fields along c of (111) HfO2 films with Ce, Y or Zr: 7.7 times as large on 5 values (mark 50%). This missed our marks. Films switch by nuclei and moving walls.", "Barriers have no measured values. Other dopants weren't checked, nor the effects of vacancies or strain.", "VASP's r²SCAN+rVV10 differs by 4% on 22 barriers (of 74 meV per formula unit on average).", "In undoped crystals, on 24 barriers (of 106 meV per formula unit on average), the differences from the RPA are 5% for r²SCAN+rVV10, 7% for r²SCAN, 5% for PBEsol, 9% for LDA and 12% for HSE06.", "The free path is searched twice, the second time harder, and the lower sound one is kept. ", "Our DFT code warns that the Berry phases' mesh is coarse, but 2×2×4 k-points changed 15 polarisations by 0.3% at most.", "Another quasi-random arrangement of the dopants changed 48 uniform barriers by 11% on average, and 37 meV per formula unit at most."], "starting_state": {"r²SCAN+rVV10": {"a_b_c_A": [5.343, 5.138, 5.191], "volume_per_cation_site_A3": 35.63, "by_element": {"La": {"coordination": 7.1, "bond_A": 2.41, "bader_charge_e": 2.16}, "Zr": {"coordination": 6.6, "bond_A": 2.146, "bader_charge_e": 2.69}, "O": {"coordination": 3.2, "bond_A": 2.155, "bader_charge_e": -1.34}, "F": {"coordination": 2.7, "bond_A": 2.245, "bader_charge_e": -0.81}}, "mean_anion_shifts_from_fluorite_A": {"tetragonal_along_a": 0.345, "polar_along_c": 0.26, "antipolar_along_c": 0.261}}, "gap_eV": {"r²SCAN+rVV10": 4.33, "HSE06": 5.45}}, "uniform_reversal": {"by the tetragonal structure": {"motion": "The threefold oxygens go back through their fluorite sites, and the same layers end polar.", "barrier_meV_per_formula_unit": {"r²SCAN+rVV10": 46.0, "r²SCAN": 43.9, "PBEsol": 43.0, "LDA": 40.6, "HSE06": 45.1}, "polarisation_uC_per_cm2": {"r²SCAN+rVV10": 42.2, "r²SCAN": 39.8, "PBEsol": 42.2, "LDA": 43.3}, "steepest_slope_as_a_field_there_and_back_MV_per_cm": {"r²SCAN+rVV10": [8.6, 3.9], "r²SCAN": [8.4, 3.7], "PBEsol": [7.9, 3.6], "LDA": [6.9, 2.3]}, "reversed_state's_energy_meV_per_formula_unit": {"r²SCAN+rVV10": 35.6, "r²SCAN": 33.7, "PBEsol": 33.7, "LDA": 35.9}, "r²SCAN+rVV10": {"band": "It began as a straight one by the undistorted tetragonal structure, since a band by way of the relaxed tetragonal minimum was higher.", "anions'_mean_travel_against_the_cations_A": 0.51, "effective_charge_of_an_anion_over_that_travel_e": -1.84, "images": {"charge_switched_uC_per_cm2": [0.0, 5.8, 11.9, 18.7, 26.2, 33.4, 39.6, 46.7, 55.4, 65.3, 72.0, 78.5, 84.4], "energy_meV_per_formula_unit": [0.0, 4.5, 15.5, 27.4, 36.0, 39.8, 40.2, 39.2, 41.5, 45.8, 43.6, 38.2, 35.6], "largest_force_left_eV_per_A": 0.03}}, "top": {"r²SCAN+rVV10": {"a_b_c_A": [5.34, 5.169, 5.175], "volume_per_cation_site_A3": 35.71, "by_element": {"La": {"coordination": 7.3, "bond_A": 2.409, "bader_charge_e": 2.16}, "Zr": {"coordination": 6.3, "bond_A": 2.138, "bader_charge_e": 2.69}, "O": {"coordination": 3.1, "bond_A": 2.153, "bader_charge_e": -1.34}, "F": {"coordination": 2.6, "bond_A": 2.209, "bader_charge_e": -0.81}}, "mean_anion_shifts_from_fluorite_A": {"tetragonal_along_a": 0.308, "polar_along_c": -0.128, "antipolar_along_c": -0.123}}, "gap_eV": {"r²SCAN+rVV10": 4.48, "HSE06": 5.61}}}, "with the layers changing roles": {"motion": "The spacer layers turn polar as the polar ones turn into spacers. Halfway is the Pbcn structure, or the tetragonal one where the antipolar shift vanishes.", "no_band_to_a_reversed_state": "In r²SCAN+rVV10 the reversed state relaxed to a structure nearer to the tetragonal phase. It ended 0.29 Å rms from the pure tetragonal phase, with 0 atoms over 0.7 Å from its sites, and 11% of the way to the antipolar phase."}, "across the cation planes": {"motion": "The threefold oxygens go on through a plane of cations, by the Pbcm structure. That moves charge the opposite way to the other two routes.", "barrier_meV_per_formula_unit": {"r²SCAN+rVV10": 130.6, "r²SCAN": 140.1, "PBEsol": 131.4, "LDA": 132.8, "HSE06": 157.2}, "polarisation_uC_per_cm2": {"r²SCAN+rVV10": 66.1, "r²SCAN": 67.4, "PBEsol": 66.5, "LDA": 67.0}, "steepest_slope_as_a_field_there_and_back_MV_per_cm": {"r²SCAN+rVV10": [14.1, 12.5], "r²SCAN": [14.6, 13.1], "PBEsol": [14.5, 13.0], "LDA": [15.6, 13.5]}, "reversed_state's_energy_meV_per_formula_unit": {"r²SCAN+rVV10": 15.0, "r²SCAN": 15.1, "PBEsol": 14.5, "LDA": 14.2}, "r²SCAN+rVV10": {"anions'_mean_travel_against_the_cations_A": 0.775, "effective_charge_of_an_anion_over_that_travel_e": -1.9, "images": {"charge_switched_uC_per_cm2": [0.0, 7.1, 15.9, 28.8, 46.1, 66.2, 83.5, 99.5, 113.6, 124.1, 132.1], "energy_meV_per_formula_unit": [0.0, 7.6, 30.9, 70.7, 114.1, 130.3, 118.7, 84.4, 45.6, 22.3, 15.0], "largest_force_left_eV_per_A": 0.03}}, "top": {"r²SCAN+rVV10": {"a_b_c_A": [5.347, 5.065, 5.167], "volume_per_cation_site_A3": 34.99, "by_element": {"La": {"coordination": 7.1, "bond_A": 2.419, "bader_charge_e": 2.16}, "Zr": {"coordination": 6.1, "bond_A": 2.13, "bader_charge_e": 2.67}, "O": {"coordination": 3.0, "bond_A": 2.134, "bader_charge_e": -1.33}, "F": {"coordination": 2.3, "bond_A": 2.223, "bader_charge_e": -0.82}}, "mean_anion_shifts_from_fluorite_A": {"tetragonal_along_a": 0.366, "polar_along_c": 0.655, "antipolar_along_c": 0.654}}, "gap_eV": {"r²SCAN+rVV10": 4.16, "HSE06": 5.19}}}}, "easiest_uniform_route": {"r²SCAN+rVV10": "by the tetragonal structure", "r²SCAN": "by the tetragonal structure", "PBEsol": "by the tetragonal structure", "LDA": "by the tetragonal structure", "HSE06": "by the tetragonal structure"}, "lowest_free_path_found": {"search": "PET-MAD relaxed 8 paths, towards 2 reversed states. The one that was kept, by its r²SCAN+rVV10 top, began as the route by the tetragonal structure, taken as a moving front. It has 2 high summits in PET-MAD, of which r²SCAN+rVV10 refined 1.", "barrier_meV_per_formula_unit": {"r²SCAN+rVV10": 39.6, "r²SCAN": 37.8, "PBEsol": 37.7, "LDA": 37.3, "HSE06": 37.4}, "r²SCAN+rVV10": {"barrier_eV_per_cell": 1.27, "barrier_over_the_lowest_uniform_one": 0.86, "rows_of_oxygen_at_the_top": {"under a fifth of the way": 0, "on their way": 3, "over four fifths of the way": 5}}, "top": {"r²SCAN+rVV10": {"a_b_c_A": [5.345, 5.163, 5.187], "volume_per_cation_site_A3": 35.79, "by_element": {"La": {"coordination": 7.3, "bond_A": 2.415, "bader_charge_e": 2.16}, "Zr": {"coordination": 6.3, "bond_A": 2.138, "bader_charge_e": 2.69}, "O": {"coordination": 3.1, "bond_A": 2.153, "bader_charge_e": -1.34}, "F": {"coordination": 2.6, "bond_A": 2.216, "bader_charge_e": -0.81}}, "mean_anion_shifts_from_fluorite_A": {"tetragonal_along_a": 0.318, "polar_along_c": -0.15, "antipolar_along_c": -0.151}}, "gap_eV": {"r²SCAN+rVV10": 4.43, "HSE06": 5.54}}}, "changes": {"from": "ZrO2, stress-free", "the barrier to uniform reversal by the tetragonal structure, in meV per formula unit": {"r²SCAN+rVV10": 3.8, "r²SCAN": 3.1, "PBEsol": 1.5, "LDA": 1.6, "HSE06": 4.0, "methods_agree_on_the_sign": "too close to tell"}, "the barrier to uniform reversal across the cation planes, in meV per formula unit": {"r²SCAN+rVV10": 1.5, "r²SCAN": -2.3, "PBEsol": -3.4, "LDA": 2.1, "HSE06": -6.6, "methods_agree_on_the_sign": "no"}, "the barrier on the lowest free path found, in meV per formula unit": {"r²SCAN+rVV10": -2.6, "r²SCAN": -3.0, "PBEsol": -3.9, "LDA": -1.0, "HSE06": -3.5, "methods_agree_on_the_sign": "too close to tell", "note": "The two paths differ in kind, as only one has its rows in step at its top."}, "the polarisation that reverses by the tetragonal structure, in μC/cm²": {"r²SCAN+rVV10": -11.5, "r²SCAN": -11.9, "PBEsol": -12.3, "LDA": -13.1, "methods_agree_on_the_sign": "yes"}, "the polarisation that reverses across the cation planes, in μC/cm²": {"r²SCAN+rVV10": -0.4, "r²SCAN": -0.4, "PBEsol": 0.3, "LDA": 0.9, "methods_agree_on_the_sign": "no"}}, "r²SCAN+rVV10_structure_at_the_top_by_the_tetragonal_structure": {"cell_A": [[10.679, 0.0, 0.0], [0.0, 10.339, 0.0], [0.0, 0.0, 10.35]], "fractional_positions": {"La": "0.9884 0.0039 0.0197; 0.2517 0.5059 0.2726; 0.4965 0.4932 0.5196; 0.5007 0.7561 0.7718", "Zr": "0.9953 0.0012 0.5268; 0.0042 0.2457 0.2839; 0.9936 0.2521 0.7648; 0.9985 0.5189 0.0242; 0.9945 0.5009 0.5262; 0.0128 0.7508 0.2754; 0.0069 0.7413 0.7713; 0.2486 0.0005 0.2743; 0.2591 0.0132 0.7759; 0.2321 0.2331 0.0284; 0.2385 0.2420 0.5233; 0.2636 0.5151 0.7685; 0.2447 0.7626 0.0208; 0.2386 0.7427 0.5321; 0.4907 0.0022 0.0320; 0.4929 0.0138 0.5341; 0.5144 0.2370 0.2753; 0.5049 0.2531 0.7798; 0.5095 0.5065 0.0153; 0.5169 0.7366 0.2668; 0.7629 0.0045 0.2812; 0.7601 0.9993 0.7681; 0.7287 0.2346 0.0241; 0.7405 0.2435 0.5302; 0.7618 0.5168 0.2865; 0.7642 0.5063 0.7796; 0.7406 0.7514 0.0221; 0.7425 0.7474 0.5229", "O": "0.1421 0.1272 0.1610; 0.1004 0.1136 0.3991; 0.1428 0.1132 0.6465; 0.1094 0.1476 0.8937; 0.0823 0.3662 0.1259; 0.1416 0.3551 0.3967; 0.0862 0.3629 0.6375; 0.1391 0.6338 0.1344; 0.1024 0.6271 0.4074; 0.1366 0.6123 0.6495; 0.1070 0.6192 0.8933; 0.1061 0.8697 0.1486; 0.1772 0.8636 0.3865; 0.0839 0.8547 0.6250; 0.1535 0.8709 0.8790; 0.3871 0.1379 0.1493; 0.3479 0.1118 0.4114; 0.3983 0.1289 0.6606; 0.3483 0.1497 0.8980; 0.3982 0.3550 0.3665; 0.3292 0.3719 0.6377; 0.4286 0.4111 0.8600; 0.4130 0.6234 0.1428; 0.3675 0.6655 0.3943; 0.3682 0.6285 0.6469; 0.3487 0.6338 0.9067; 0.3434 0.8866 0.1407; 0.3371 0.8932 0.6278; 0.3895 0.9056 0.8960; 0.6387 0.1028 0.1497; 0.6075 0.1135 0.4001; 0.6444 0.1058 0.6452; 0.5934 0.1294 0.9073; 0.5782 0.3502 0.1236; 0.6642 0.3591 0.3766; 0.6017 0.3422 0.6377; 0.6710 0.3671 0.8852; 0.6547 0.6158 0.1474; 0.6229 0.6199 0.3876; 0.6588 0.6157 0.6489; 0.6219 0.6168 0.9041; 0.5798 0.8496 0.1155; 0.6767 0.8538 0.3608; 0.5913 0.8615 0.5987; 0.6596 0.8822 0.8880; 0.8761 0.1604 0.1526; 0.8568 0.1366 0.4015; 0.8941 0.1311 0.6456; 0.8405 0.1393 0.8868; 0.9094 0.3985 0.3687; 0.8434 0.3826 0.6316; 0.9274 0.3961 0.8784; 0.8998 0.6297 0.1558; 0.8618 0.6394 0.4016; 0.8977 0.6294 0.6485; 0.8609 0.6334 0.9027; 0.8313 0.8834 0.1345; 0.9267 0.8996 0.3692; 0.8356 0.8943 0.6129; 0.8988 0.8785 0.8571", "F": "0.1770 0.3760 0.8879; 0.3371 0.3905 0.0878; 0.4387 0.9024 0.3645; 0.8211 0.4037 0.1151"}}, "run_times": ["tighter r²SCAN+rVV10 relaxations of the phases in our DFT code, 12 runs (96 atoms): 60 to 197 s each on 8 vCPUs (AMD EPYC, Intel Xeon).", "one route's r²SCAN+rVV10 relaxations and elastic bands in our DFT code, with starts and steps from PET-MAD, 4 runs (96 atoms): 565 to 1,334 s each on 8 vCPUs (AMD EPYC, Intel Xeon).", "a search for paths with PET-MAD, and its r²SCAN+rVV10 saddles in our DFT code, 2 runs (96 atoms): 924 to 1,022 s each on 16 vCPUs (Intel Xeon).", "r²SCAN+rVV10 single points in our DFT code, with a search for lower electronic states and Bader charges (96 atoms): 1,589 s on 8 vCPUs (Intel Xeon).", "the phases, bands and saddle relaxed again in r²SCAN, in our DFT code, with steps from PET-MAD (96 atoms): 2,774 s on 8 vCPUs (Intel Xeon).", "tighter r²SCAN relaxations of the phases in our DFT code (96 atoms): 569 s on 8 vCPUs (Intel Xeon).", "r²SCAN single points in our DFT code, with a search for lower electronic states (96 atoms): 528 s on 8 vCPUs (AMD EPYC 9755).", "the phases, bands and saddle relaxed again in PBEsol, in our DFT code, with steps from PET-MAD (96 atoms): 1,082 s on 8 vCPUs (Intel Xeon).", "tighter PBEsol relaxations of the phases in our DFT code (96 atoms): 330 s on 8 vCPUs (Intel Xeon).", "PBEsol single points in our DFT code, with a search for lower electronic states (96 atoms): 172 s on 8 vCPUs (AMD EPYC).", "the phases, bands and saddle relaxed again in LDA, in our DFT code, with steps from PET-MAD (96 atoms): 1,274 s on 8 vCPUs (Intel Xeon).", "tighter LDA relaxations of the phases in our DFT code (96 atoms): 240 s on 8 vCPUs (AMD EPYC).", "LDA single points in our DFT code, with a search for lower electronic states (96 atoms): 135 s on 8 vCPUs (AMD EPYC).", "HSE06 single points in our DFT code, with a search for lower electronic states, 2 runs (96 atoms): 13 to 54 s each on one H100.", "r²SCAN+rVV10 single points in our DFT code, with a search for lower electronic states and Berry phases (96 atoms): 1,452 s on 8 vCPUs (AMD EPYC).", "r²SCAN single points in our DFT code, with a search for lower electronic states and Berry phases (96 atoms): 2,634 s on 8 vCPUs (Intel Xeon).", "PBEsol single points in our DFT code, with a search for lower electronic states and Berry phases (96 atoms): 395 s on 8 vCPUs (Intel Xeon).", "LDA single points in our DFT code, with a search for lower electronic states and Berry phases (96 atoms): 322 s on 8 vCPUs (AMD EPYC).", "r²SCAN+rVV10 single points in our DFT code, with a search for lower electronic states, 2 runs (96 atoms): 185 to 511 s each on 8 vCPUs (AMD EPYC, Intel Xeon)."]}